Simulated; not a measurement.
{"formula": "AgAlSi2O6", "space_group": "C2/c", "property": "core-level binding energy in X-ray photoemission", "of": {"line": "Al 2p3/2"}, "method": {"name": "HSE06 without the valence electrons' spin–orbit coupling, with a core electron taken out of one atom in a supercell of 60 atoms, and the valence electrons relaxed (ΔSCF)", "program": "dft", "known_error": "In our tests without moments, this calculation in HSE06 missed 25 measured lines of B to Ti by 0.45 eV on average, mostly on the low side."}, "notes": ["The hole leaves the supercell charged. The DFT code adds 0.82 eV for its periodic images, with the electrons' permittivity of 2.7 to 2.8 that it gives in r²SCAN.", "Counted from the valence band's top, an energy tells as much of that top as of the atom's charge, and a spectrum that is counted from the Fermi level would lie higher.", "The energies are the calculation's own, with no measured line to set their scale. In the supercell, the DFT code's search for a lower state of the electrons was off. Satellites, vibrations and surfaces are left out.", "The remaining notes are on the crystal's structure and ground state.", "r²SCAN puts Cu's and Ag's filled d levels too high, so such a compound's gap is typically 0.8 to 1.5 eV too narrow, and can close."], "values": {"binding_energy_from_the_valence_band_top_eV": 72.0, "counted_from": "the valence band's top"}, "structure": {"cell": {"a": 9.943, "b": 10.891, "c": 5.254, "beta": 113.27}, "sites": [["Ag", "4e", 0, 0.093, 0.25], ["Al", "4e", 0, 0.7737, 0.25], ["Si", "8f", 0.2013, 0.4184, 0.1791], ["O", "8f", 0.0925, 0.3061, 0.0517], ["O", "8f", 0.1272, 0.125, 0.7018], ["O", "8f", 0.1775, 0.4773, 0.4426]], "relaxed_in": "r²SCAN", "starting_structure": "a calculated one from the Alexandria database"}, "ground_state": {"method": "r²SCAN", "program": "dft", "energy_above_hull_meV_per_atom": 45, "magnetic_order": "none"}, "notes_on_the_results": {"notes": ["The same calculation in plain r²SCAN gives 74.42 eV. Part of that difference is the core's own, and alike in all of the element's crystals."]}, "run_times": {"this_property": ["HSE06 single point (20 atoms, 18 k-points): 14 s on 16 vCPUs (Intel Xeon).", "r²SCAN DFPT permittivity and Born charges with their ground state (20 atoms, 80 k-points, further k-points of its own for the field's response): 33 s on 16 vCPUs (Intel Xeon).", "pydefect, image-charge correction: 2 s on 4 vCPUs (AMD EPYC).", "HSE06 ΔSCF core-level binding energy from a ground state and a spin-polarised core-hole run (60 atoms, 6 k-points): 21 min on 16 vCPUs (Intel Xeon).", "r²SCAN single point (20 atoms, 18 k-points): 5 s on 4 vCPUs (AMD EPYC).", "r²SCAN ΔSCF core-level binding energy from a ground state and a spin-polarised core-hole run (60 atoms, 6 k-points): 63 s on 16 vCPUs (Intel Xeon).", "Together these used 6.0 vCPU-hours."]}}